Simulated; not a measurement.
{"formula": "Ti11Ni4Zn9", "space_group": "Cmmm", "property": "plasma frequency and Fermi velocity", "method": {"name": "r²SCAN", "program": "The DFT code and BoltzTraP2 26.3.1", "known_error": "In our tests on 28 metals, its plasma frequencies missed the measured ones by 13% in the median and were mostly too high, most of all in the magnets Fe and FeSn, at 1.7 and 2.6 times the measured."}, "notes": ["BoltzTraP2 interpolated the bands from 270 irreducible k-points. The sums over the Fermi surface are at 300 K, without spin–orbit coupling. The plasma frequency is Drude's, unscreened. All electrons are taken to have one mean free path λ, which isn't calculated. Correlations that make electrons heavier are left out.", "These are the figures of the magnetic order that is given, and can change much with that order.", "The remaining notes are on the crystal's structure and ground state.", "r²SCAN can give a metal moments that are too large, or that the real one lacks, and can choose the wrong order."], "caution": "The crystal's structure or ground state is in some doubt; see the notes after the results.", "values": {"plasma_frequency_eV": 2.38, "rms_fermi_velocity_1e5_m_per_s": 2.25, "resistivity_times_mean_free_path_1e-16_ohm_m2": 21.7, "lowest_plasma_frequency_eV": 1.3, "highest_plasma_frequency_eV": 3.56, "resistivity_times_mean_free_path_along_best_axis_1e-16_ohm_m2": 10.7, "resistivity_times_mean_free_path_along_worst_axis_1e-16_ohm_m2": 54.9, "spin_polarisation_of_current_percent": -8}, "structure": {"cell": {"a": 12.602, "b": 18.857, "c": 2.955}, "sites": [["Ti", "2a", 0, 0, 0], ["Ti", "4g", 0.3051, 0, 0], ["Ti", "4i", 0, 0.1575, 0], ["Ti", "4i", 0, 0.3703, 0], ["Ti", "8p", 0.2359, 0.1754, 0], ["Ni", "8q", 0.1509, 0.3994, 0.5], ["Zn", "2c", 0.5, 0, 0.5], ["Zn", "8q", 0.1025, 0.264, 0.5], ["Zn", "8q", 0.1468, 0.0703, 0.5]], "relaxed_in": "r²SCAN", "starting_structure": "a calculated one from the Alexandria database"}, "ground_state": {"method": "r²SCAN", "program": "dft", "energy_above_hull_meV_per_atom": 3, "magnetic_order": "ferromagnetic", "kind_of_order_is_decided_in_this_method": false}, "notes_on_the_results": {"notes": ["The plasma frequency is 3.56 eV along c, 1.62 along a and 1.30 along b, with a root mean square of 2.38.", "The resistivity times λ is 10.7 × 10⁻¹⁶ Ω m² along c, 37.5 along a and 54.9 along b, with a harmonic mean of 21.7.", "The mean plasma frequency is 1.62 eV for the majority spin and 1.74 eV for the minority spin, which add in squares. In these sums the two spins have 0.32 and 0.31 states per eV and atom, with root-mean-square velocities of 2.14 and 2.35 × 10⁵ m/s. With one relaxation time, the current's spin polarisation is 8%, in favour of the minority spin.", "The remaining notes are on the crystal's structure and ground state.", "The magnetic order is undecided, since the lowest states are too close to rank with confidence."]}, "run_times": {"this_property": ["r²SCAN single point with band energies, 5 runs (24 atoms, 288 k-points, spin-polarised): from 62 s (bands at 117 k-points) to 7.8 min (bands at 320 k-points) on 16 vCPUs, summing to 17 min.", "BoltzTraP2, band interpolation and Boltzmann transport, 3 runs (24 atoms, 27 bands): from 5 s (270 irreducible k-points) to 7 s (117 irreducible k-points) on 4 vCPUs (Intel Xeon), summing to 18 s.", "Together these used 4.5 vCPU-hours."]}}